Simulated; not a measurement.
{"formula": "La5AlGe2", "space_group": "I4/mcm", "property": "magnetic moments under pressure", "method": {"name": "r²SCAN, from cells of slightly less and more volume with the shape and atoms relaxed, at 0 K", "program": "dft", "known_error": "In our tests of r²SCAN on three strongly magnetic metals, the net moment's fall with pressure was within 12% of the measured one in two of them, but three times too small in YFe₂, and in 29 crystals whose d ln m/d ln V was 1 or more, another meta-GGA found no magnetic order in half, and typically differed by a factor of two in the rest."}, "caution": "The crystal's structure or ground state is in some doubt; see the notes after the results.", "values": {"log_moment_slope_with_log_volume": null, "hydrostatic_bulk_modulus_GPa": null}, "structure": {"cell": {"a": 8.179, "c": 14.369}, "sites": [["La", "4c", 0, 0, 0], ["La", "16l", 0.1766, 0.6766, 0.1449], ["Al", "4a", 0, 0, 0.25], ["Ge", "8h", 0.3792, 0.8792, 0]], "relaxed_in": "r²SCAN", "starting_structure": "a calculated one from the Alexandria database"}, "ground_state": {"method": "r²SCAN", "program": "dft", "energy_above_hull_meV_per_atom": 48, "magnetic_order": "ferromagnetic", "kind_of_order_is_decided_in_this_method": false}, "notes_on_the_results": {"notes": ["Under pressure the cell's shape doesn't follow smoothly, so the numbers that follow may be far off, and don't count as results. With 2% less and more volume (steps of 0.02 in ln V), and the shape and atoms relaxed, in the same magnetic order, the pressure changes by +0.85 and −0.55 GPa, which is a bulk modulus of 35.2 GPa. Each 1% of volume changes a by 0.25% and c by 0.51%. The integral of the spin density's size, which is 0.14 μB per atom, changes by −0.55% when squeezed and by +40.26% when stretched, but some spins turn over, so no slope is given.", "The remaining notes are on the crystal's structure and ground state.", "The magnetic order is undecided, since a rougher run with opposed spins, which are slight within the atomic spheres, ended near or below parallel spins and wasn't followed up. DFT often gives a metal weak moments that the real one lacks, so this one's may not be real."]}, "run_times": {"this_property": ["r²SCAN relaxation in a fixed cell, 7 runs (16 atoms, 200 k-points, spin-polarised): from 81 s (4 steps) to 4.2 min (6 steps) on 16 vCPUs (AMD EPYC), summing to 14 min."]}}